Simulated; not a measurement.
{"formula": "Ba2Pt3AuZn4", "space_group": "P-4m2", "property": "electric field gradients and quadrupole couplings", "method": {"name": "r²SCAN", "program": "dft", "known_error": "These runs use's own PAW data, which differ from the ground state's."}, "notes": ["The gradients are for atoms at rest. Vzz is the tensor's principal value of largest size. A coupling is the size of eQVzz/h, for the isotope's tabulated quadrupole moment Q (Stone, IAEA, INDC(NDS)-0833, 2021). A site's number counts its element's sites in the structure's order.", "Spin–orbit coupling is left out, which can move the gradients at and beside Pt and Au. In our tests it moved some heavy elements' by next to nothing, and Bi's in Bi₂Se₃ by over half."], "caution": "Some of these results are doubtful; see the notes after them.", "values": {"sites": {"Ba": {"Vzz_1e21_V_per_m2": 1.88, "asymmetry": 0.64, "isotope": "137Ba", "quadrupole_coupling_size_MHz": 10.7, "highest_NQR_line_MHz": 5.71}, "Pt1": {"Vzz_1e21_V_per_m2": 16.5, "asymmetry": 0.0}, "Pt2": {"Vzz_1e21_V_per_m2": -12.1, "asymmetry": 0.03}, "Au": {"Vzz_1e21_V_per_m2": 28.6, "asymmetry": 0.0, "Vzz_axis": "along c", "isotope": "197Au", "quadrupole_coupling_size_MHz": 379, "highest_NQR_line_MHz": 189}, "Zn1": {"Vzz_1e21_V_per_m2": 2.92, "asymmetry": 0.0, "isotope": "67Zn", "quadrupole_coupling_size_MHz": 8.61, "highest_NQR_line_MHz": 2.58}, "Zn2": {"Vzz_1e21_V_per_m2": 3.02, "asymmetry": 0.0, "isotope": "67Zn", "quadrupole_coupling_size_MHz": 8.92, "highest_NQR_line_MHz": 2.68}, "Zn3": {"Vzz_1e21_V_per_m2": -3.96, "asymmetry": 0.89, "isotope": "67Zn", "quadrupole_coupling_size_MHz": 11.7, "highest_NQR_line_MHz": 3.14}}}, "structure": {"cell": {"a": 4.559, "c": 10.194}, "sites": [["Ba", "2g", 0, 0.5, 0.248], ["Pt", "1a", 0, 0, 0], ["Pt", "2g", 0, 0.5, 0.6221], ["Au", "1b", 0.5, 0.5, 0], ["Zn", "1c", 0.5, 0.5, 0.5], ["Zn", "1d", 0, 0, 0.5], ["Zn", "2g", 0, 0.5, 0.8751]], "relaxed_in": "r²SCAN", "starting_structure": "a calculated one from the Alexandria database"}, "ground_state": {"method": "r²SCAN", "program": "dft", "energy_above_hull_meV_per_atom": 40, "magnetic_order": "none"}, "notes_on_the_results": {"notes": ["By Löwdin's projections in the DFT code, Au's d orbitals hold 9.76 electrons, and dxy + dx²−y² − (dxz + dyz)/2 − dz² is 0.00, with z along the axis of Vzz. These counts move charge from anions to cations, so they compare only between sites with like neighbours, and to about 0.03 electron. A positive imbalance makes Vzz more positive, but uneven p orbitals, which aren't counted, often outweigh it.", "The gradient at Pt1 and Pt2 is what is left of large parts that cancel.", "The gradient at Au is less sure than the known error says. Those of linear gold(I) were 11 to 38% too small, and those of square-planar gold(III) up to 1.9 mm/s off, most of all where the measured one is near zero.", "At Ba, Pt1, Pt2, Zn1, Zn2 and Zn3, a coarser mesh of k-points may change the gradient by up to a quarter, or by 0.04 × 10²¹ V/m² where it is small.", "We haven't compared a gradient at Pt1 and Pt2 with measurement, so the known error doesn't cover it.", "Where the asymmetry is near 1, Vzz's sign and axis say little."]}, "run_times": {"this_property": ["r²SCAN single point with electric field gradients (10 atoms, 1,960 k-points): 2.8 min on 4 vCPUs (Intel Xeon).", "r²SCAN single point with electric field gradients on a coarser k-mesh as a check (10 atoms, 968 k-points): 39 s on 4 vCPUs (Intel Xeon).", "r²SCAN single point (10 atoms, 432 k-points): 49 s on 4 vCPUs (AMD EPYC).", "Together these used 17 vCPU-minutes."]}}